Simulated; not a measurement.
{"formula": "Sc3InAl", "space_group": "Cmcm", "property": "a calculation that gave no result", "of": {"calculation": "magnetocrystalline anisotropy", "settings": {"functional": "r2SCAN", "self-consistent": false}}, "method": {"name": "magnetocrystalline anisotropy, for the crystal as relaxed in r²SCAN", "program": "dft"}, "caution": "The crystal's structure or ground state is in some doubt; see the notes after the results.", "structure": {"cell": {"a": 4.483, "b": 21.578, "c": 4.484}, "sites": [["Sc", "4c", 0, 0.0568, 0.25], ["Sc", "4c", 0, 0.25, 0.25], ["Sc", "4c", 0, 0.4431, 0.25], ["In", "4c", 0, 0.6534, 0.25], ["Al", "4c", 0, 0.8464, 0.25]], "relaxed_in": "r²SCAN", "starting_structure": "a calculated one from the Alexandria database"}, "ground_state": {"method": "r²SCAN", "program": "dft", "energy_above_hull_meV_per_atom": 81, "magnetic_order": "ferrimagnetic", "kind_of_order_is_decided_in_this_method": false}, "notes_on_the_results": {"notes": ["The anisotropy is not settled, since the spins' response to spin–orbit coupling could not be solved.", "The remaining notes are on the crystal's structure and ground state.", "The magnetic order is undecided, since the lowest states are too close to rank with confidence. DFT often gives a metal weak moments that the real one lacks, so this one's may not be real."]}, "run_times": {"this_calculation": ["r²SCAN single point with force-theorem magnetic anisotropy, stopped by an error (10 atoms, 243 k-points, spin-polarised): 40 s on 16 vCPUs (AMD EPYC)."]}}